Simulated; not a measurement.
{"formula": "Ga2AlN3", "space_group": "Imm2", "property": "point defect", "of": {"defect": "Ga vacancy"}, "method": {"name": "r²SCAN supercell at one k-point, searched from several starting structures in PBEsol, corrected for its size, and set against HSE06's band edges", "program": "VASP 6.6.1, with our DFT code for the band edges and the permittivity, and pydefect 0.10.1 for the correction", "known_error": "This sort of defect wasn't checked systematically, but donors' levels deeper than 0.1 eV were 0.4 eV from measured ones on average, and anion vacancies' 0.6 eV, and localised holes were up to 0.8 eV too deep; formation energies were 0.5 eV off for Schottky and Frenkel pairs, nearly all in halides, and a like calculation of neutral oxygen vacancies was 0.8 eV off."}, "notes": ["At a charge of −1 or above, the vacancy's holes can bond the anions around it in many ways. So further starting structures brought those anions together, or moved one towards the empty site. The most promising new structures, if any, were also relaxed in r²SCAN, and count where it finds them clearly lower. A still lower one isn't ruled out.", "N₂ is taken as no richer than at 1000 K and 1 bar, and all else is at 0 K.", "The remaining notes are on the crystal's structure and ground state.", "The gap in r²SCAN is typically 20 to 30% too narrow, by our tests."], "caution": "Some of these results are doubtful; see the notes after them.", "values": {"host_band_gap_eV": 3.77, "stable_charges": [3, 1, 0, -1, -2, -3], "transition_levels": [{"charges": "+3/+1", "above_valence_band_eV": 0.66, "below_conduction_band_eV": 3.11}, {"charges": "+1/0", "above_valence_band_eV": 0.82, "below_conduction_band_eV": 2.95}, {"charges": "0/-1", "above_valence_band_eV": 1.84, "below_conduction_band_eV": 1.93}, {"charges": "-1/-2", "above_valence_band_eV": null, "below_conduction_band_eV": null}, {"charges": "-2/-3", "above_valence_band_eV": 2.9, "below_conduction_band_eV": 0.87, "kind": "hole localised at the defect"}], "formation_energy_with_fermi_level_at_valence_band_top_eV": {"+3": 4.83, "+2": 5.96, "+1": 6.14, "0": 6.96, "-1": 8.8, "-2": 10.97, "-3": 13.87}, "formation_energy_with_fermi_level_in_mid_gap_eV": 6.91, "growth_for_these_energies": {"favours_the_defect": "most", "chemical_potentials_from_elements_at_0_K_eV": {"Ga": -0.28}, "in_equilibrium_with": ["the phases into which the crystal would decompose, in its place", "N₂ gas at 1000 K and 1 bar", "solid GaN from the Materials Project"]}, "opposite_growth": {"chemical_potentials_from_elements_at_0_K_eV": {"Ga": 0.0}, "in_equilibrium_with": ["the phases into which the crystal would decompose, in its place", "elemental Ga"], "adds_to_formation_energy_eV": 0.28}, "unpaired_electrons": {"+3": 0, "+1": 2, "0": 3, "-1": 2, "-2": 1, "-3": 0}, "capture_of_a_carrier": {"charge_before": 0, "captures": "electron", "zero_phonon_line_eV": 1.93, "relaxation_energy_eV": 0.34, "mean_phonon_energy_meV": 65, "huang_rhys_factor": 5.3, "classical_barrier_to_nonradiative_capture_eV": 1.82, "emission_peak_if_radiative_eV": 1.58, "emission_width_at_300_K_eV": 0.38}}, "structure": {"cell": {"a": 3.151, "b": 9.453, "c": 4.451}, "sites": [["Ga", "4d", 0, 0.3341, 0], ["Al", "2a", 0, 0, 0.0011], ["N", "2b", 0, 0.5, 0.7377], ["N", "4d", 0, 0.1627, 0.7565]], "relaxed_in": "r²SCAN", "starting_structure": "a calculated one from the Alexandria database"}, "ground_state": {"method": "r²SCAN", "program": "our DFT code", "energy_above_hull_meV_per_atom": 13, "magnetic_order": "none"}, "notes_on_the_results": {"notes": ["Charges from +3 to −3 were calculated, in a supercell of 72 atoms whose images lie 9.5 Å apart. There, at one mean-value k-point, away from Γ, VASP relaxed 47 defect structures with PBEsol, and then, with r²SCAN, the best at each charge that the defect held. A relaxation stops, often at its first step in the second functional, once it is predicted to gain under 4 meV more in the first or 8 meV in the second, and that gain is counted. One that runs out of steps may have up to 50 meV left. The size correction (after Kumagai and Oba) uses a static permittivity of 9.2.", "Aligned by the mean electrostatic potential, HSE06's valence-band top lies 0.60 eV below r²SCAN's, and its conduction-band bottom 0.22 eV above r²SCAN's, whose gap is 2.95 eV with the supercell's settings. Unless it is said below, a deep level stays put while those edges move, so its depth changes by that edge's shift.", "The level (+3/+1) takes more than one electron at once (negative U), and there the charge +2 lies 0.47 eV higher. The level (−1/−2) isn't settled, since if the localised hole comes out too deep, it comes out too near the valence band. The crossing (−1/−3) doesn't depend on that, and lies 2.54 eV above the valence-band top. At the level (−2/−3) the hole is localised on a single N (one with 2 Al and 1 Ga neighbours). Its energy is taken from the orbital that it empties, in the distorted cell with that orbital filled, since r²SCAN would spread it out, and moves with the valence-band top from r²SCAN to HSE06.", "At a charge of −3, its 4 nearest N (at first 1.95 Å away) move about 0.15 Å outwards. At a charge of −1, with two unpaired electrons and 79% of the atoms' spin on four N, its 4 nearest N (at first 1.95 Å away) move about 0.15 Å outwards. At a charge of 0, with three unpaired electrons and 80% of the atoms' spin on four N, its 4 nearest N (at first 1.95 Å away) move about 0.2 Å outwards. At a charge of +1, with two unpaired electrons and 81% of the atoms' spin on four N, its 4 nearest N (at first 1.95 Å away) move about 0.25 Å outwards. At a charge of +3, one N atom nearby moves 2.1 Å, into the empty site, and then has 3 N at 1.54 Å. At a charge of −2 the defect has the localised hole. 55% of its orbital is on one N, with 27% in all on two more N nearby. The first N's 2 bonds to Al, of 1.79 Å, lengthen by 0.06 Å, and its bond to Ga, of 1.85 Å, lengthens by 0.04 Å.", "These energies put the crystal 13 meV per atom above its competing phases of other formulas, which is within the functional's error, so it is taken as level with them, which narrows the chemical potentials' range or fixes them.", "At a charge of 0 the defect can capture an electron from the conduction-band bottom, which frees 1.93 eV. The atoms then move, by 0.9 amu^½ Å in mass-weighted distance, and give 0.34 eV to phonons, so the emission peaks at 1.58 eV. Of that relaxation, 0.16 eV is the correction for the cell's size, mostly for the ions' polarisation beyond it. The motion and its forces are only those within the cell. By the forces that set off that motion, the phonons' mean energy is 65 meV, and so the Huang–Rhys factor is 5.3. That makes the band 0.35 eV wide at half its height in the cold, and 0.38 eV at 300 K. The two states' parabolas cross 1.8 eV up, which is the classical barrier to capture without light. Any error in HSE06's gap passes into these energies. Stiff modes rule the phonons' mean energy, so the Huang–Rhys factor is a lower bound. In our tests in GaN, this method's emission peaks were 0.15 to 0.9 eV too low.", "These numbers aren't settled, and are only for information. Counted from the valence-band top, the runs put the level (−1/−2) at 2.18 eV.", "The size correction reaches 2.6 eV, so the energy at a charge of −3 is less sure. Each charge's spin was chosen at a k-point that splits degenerate levels, and in PBEsol unless another came close there, so a higher one may be the true one. At a charge of +3 it has in effect become N on Ga's site beside a vacancy of N. No barrier to that change was calculated, so a plain vacancy may persist, with other levels. Only the nearest neighbours are listed, so longer bonds may be left out. HSE06 often makes so wide a gap too narrow, by a few tenths of an eV or, in the widest, by over 2 eV, so levels may lie further from one edge or both than is given, and one just inside the true gap may be missed. The edges' error also passes into the formation energies of charged states, and of those with a shallow or localised carrier."]}, "run_times": {"this_property": ["Our DFT code, r²SCAN single point (6 atoms, 135 k-points): 6 s on 4 vCPUs (Intel Xeon Platinum 8488C).", "Our DFT code, HSE06 single point (6 atoms, 135 k-points): 12 s on 16 vCPUs (AMD EPYC).", "Our DFT code, r²SCAN single point with band energies (6 atoms, 243 k-points, bands at 4 k-points): 9 s on 4 vCPUs (Intel Xeon Platinum 8175M).", "Our DFT code, r²SCAN DFPT Γ-point phonons, permittivity and Born charges with their ground state (6 atoms, 240 k-points, further k-points of its own for the field's response): 40 s on 4 vCPUs (Intel Xeon 6975P-C).", "pydefect, finite-size charge corrections, 62 runs: 2 to 5 s each on 4 vCPUs, summing to 2.4 min.", "Its runs, timed or not, include those on the perfect crystal, and any on an element, but not those behind its hull of competing phases."]}}